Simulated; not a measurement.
{"formula": "Rh3Pt8Cu2", "space_group": "P-1", "property": "relaxed structure and formation energy", "method": {"name": "r²SCAN", "program": "dft", "known_error": "On alloys and other crystals with few anions or none in our tests, it missed measured formation enthalpies by 0.05 eV per atom and volumes by 1.5% on average. Its competing phases and elements may have used any of our builds. Put on one zero, their energies agreed within 0.13 meV per atom in nine of ten, but about one magnetic run in fifty ended in another state."}, "notes": ["A learned potential took the relaxation's first steps, and DFT finished it. No distortion of lower symmetry was looked for, except any that an order of spins or orbitals brings, so the crystal may be unstable against one.", "The values with spin–orbit coupling rest on a further run, with no atom moved. All the others leave it out.", "The hull is built from a list of measured and predicted phases of these elements, in the same method. Most of those were relaxed by a learned potential and then loosely by DFT, which in a few left the potential's cell as it was.", "In our tests the cohesive energies of 22 transition metals missed by 0.4 eV per atom on average, and a compound carries its elements' errors in proportion.", "The states at the Fermi level are averaged over about 0.1 eV.", "A label such as Rh1 counts that element's sites, in the structure's order.", "The formation energy is relative to fcc Rh, fcc Pt and fcc Cu.", "Our list of phases has no other structure of this formula, so none was compared."], "values": {"formation_energy_eV_per_atom": -0.048, "energy_above_hull_meV_per_atom": 49, "cohesive_energy_eV_per_atom": 5.4, "band_gap_eV": 0.0, "states_at_fermi_level_per_eV_per_atom": 1.4, "unenhanced_sommerfeld_coefficient_mJ_per_K2_per_mol_of_atoms": 3.31, "density_g_per_cm3": 17.68, "volume_Å3_per_atom": 14.43, "magnetic_order": "none", "formation_energy_with_spin_orbit_eV_per_atom": -0.049, "band_gap_with_spin_orbit_eV": 0.0, "states_at_fermi_level_with_spin_orbit_per_eV_per_atom": 1.34, "dimensions_of_bonding": 3, "is_polar": false, "nearest_neighbours_Å": {"Pt–Cu": 2.67, "Rh–Pt": 2.67, "Pt–Pt": 2.7}, "neighbours": {"Rh1": "8 Pt at 2.67 to 2.73 Å and 4 Cu at 2.73 Å [cuboctahedron]", "Rh2": "9 Pt at 2.70 to 2.82 Å, 2 Rh at 2.71 and 2.72 Å and 1 Cu at 2.73 Å [cuboctahedron]", "Pt1": "4 Rh at 2.70 to 2.74 Å, 7 Pt at 2.70 to 2.83 Å and 1 Cu at 2.71 Å [cuboctahedron]", "Pt2": "7 Pt at 2.70 to 2.76 Å, 2 Cu at 2.70 and 2.74 Å and 3 Rh (2 at 2.72 and 1 at 2.79 Å) [cuboctahedron]", "Pt3": "6 Pt at 2.70 to 2.77 Å, 3 Rh (1 at 2.70, 1 at 2.71 and 1 at 2.75 Å) and 3 Cu (1 at 2.72, 1 at 2.73 and 1 at 2.75 Å) [cuboctahedron]", "Pt4": "3 Rh (1 at 2.67, 1 at 2.74 and 1 at 2.82 Å), 2 Cu at 2.67 and 2.68 Å and 7 Pt at 2.72 to 2.83 Å [cuboctahedron]", "Cu": "8 Pt at 2.67 to 2.75 Å, 1 Cu at 2.71 Å and 3 Rh at 2.73 Å [cuboctahedron]"}, "lowest_mixture_of_other_formulas": [{"formula": "Pt3Cu", "space_group": "Cmmm", "share_of_atoms": 0.615, "formation_energy_eV_per_atom": -0.141, "structure_is_from": "Alexandria"}, {"formula": "RhPt", "space_group": "I4_1/amd", "share_of_atoms": 0.231, "formation_energy_eV_per_atom": -0.029, "structure_is_from": "Alexandria"}, {"formula": "Rh3Pt", "space_group": "I4/mmm", "share_of_atoms": 0.154, "formation_energy_eV_per_atom": -0.023, "structure_is_from": "the Materials Project"}], "energy_above_that_mixture_meV_per_atom": 49}, "structure": {"cell": {"a": 4.728, "b": 6.126, "c": 7.224, "alpha": 94.92, "beta": 109.08, "gamma": 105.08}, "sites": [["Rh", "1a", 0, 0, 0], ["Rh", "2i", 0.309, 0.6113, 0.541], ["Pt", "2i", 0.0722, 0.1578, 0.3827], ["Pt", "2i", 0.1579, 0.308, 0.7734], ["Pt", "2i", 0.2303, 0.4576, 0.1532], ["Pt", "2i", 0.4556, 0.9278, 0.2988], ["Cu", "2i", 0.3852, 0.7708, 0.9247]], "relaxed_in": "r²SCAN", "before_relaxation": {"source": "a calculated one from the Alexandria database", "space_group": "P-1", "cell": {"a": 4.784, "b": 6.187, "c": 7.294, "alpha": 94.91, "beta": 109.12, "gamma": 105.19}, "sites": [["Rh", "1a", 0, 0, 0], ["Rh", "2i", 0.3089, 0.612, 0.541], ["Pt", "2i", 0.0721, 0.157, 0.3827], ["Pt", "2i", 0.1582, 0.3084, 0.773], ["Pt", "2i", 0.2291, 0.4574, 0.1532], ["Pt", "2i", 0.4556, 0.9266, 0.2996], ["Cu", "2i", 0.3855, 0.7711, 0.9247]]}}, "notes_on_the_results": {"notes": ["No lower state came from starting with parallel or opposed spins. The first, coarse run had moments, which died in the relaxation."]}, "run_times": {"relaxation_and_ground_state": ["The learned potential PET-MAD, first guess at the structure, which DFT may not use (13 atoms): 21 s on 4 vCPUs (AMD EPYC).", "r²SCAN single point (13 atoms, 60 k-points, spin-polarised): 58 s on 4 vCPUs (Intel Xeon).", "r²SCAN single point, 21 runs: from 17 s (13 atoms, 320 k-points, light settings) to 2.6 min (26 atoms, 160 k-points, spin-polarised, light settings) on 16 vCPUs (Intel Xeon), summing to 24 min.", "r²SCAN relaxation, 2 runs (13 atoms, 224 k-points, spin-polarised, 5 steps): 97 s to 3.4 min each on 16 vCPUs (Intel Xeon).", "r²SCAN single point with band energies (13 atoms, 270 k-points, bands at 594 k-points): 67 s on 16 vCPUs (Intel Xeon).", "r²SCAN single point with density of states (13 atoms, 112 k-points, 896-point k-mesh for the density of states): 31 s on 16 vCPUs (Intel Xeon).", "r²SCAN+SOC single point with density of states (13 atoms, 112 k-points, 896-point k-mesh for the density of states): 1.9 min on 16 vCPUs (Intel Xeon).", "Together these used 8.7 vCPU-hours."]}}